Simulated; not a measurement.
{"reaction": "[Pd(H₂O)₄]²⁺ + C₃H₄N₂ ⇌ [Pd(C₃H₄N₂)(H₂O)₃]²⁺ + H₂O", "what": "Binding of C₃H₄N₂, to give Pd(II) with 1 × pyrazole, at a net charge of +2", "ligand": {"name": "pyrazole", "as_a_neutral_molecule": "C₃H₄N₂", "SMILES_without_its_movable_protons,_and_with_its_donors_numbered": "c1cc[n-:1][n:2]1"}, "about": "An equilibrium in water at 25 °C and infinite dilution, of the sort that decides what wet etches, cleans and polishes dissolve and keep in solution. A complex here has one central atom, and is given in its lowest form found, with whatever number of bound waters that has. Ions and ligands are crossed to fill series, so many of these species would really precipitate, polymerise or react further, or form too slowly to be seen, and none of that is considered.", "series": ["Binding of C₃H₄N₂, to give M(II) with 1 × pyrazole, at a net charge of +2", "Binding of L, with a charge of 0, to give Pd(II) with 1 × L, at a net charge of +2", "Binding of C₃H₄N₂, to give Pd(II) with n × pyrazole, at a net charge of +2"], "method": {"solvent": "There are two models of the water, both inside a continuum. The fuller one gives each solute 12 explicit outer waters, beyond any that are bound to its centre. The other has no outer waters. The continuum has no hydrogen bonds, and hydrates small or highly charged ions too weakly, so without outer waters a reaction that neutralises charge is often too favourable by many powers of ten.", "structures": "The learned potential OrbMol-v2, with a cheap continuum and corrections from DFT, searched the number of bound waters, the donors, the protons' places, the shape and the conformation. The lowest forms were then relaxed in B3LYP-D4 by PySCF, in C-PCM water with SMD's radii, with def2-SVP on H to F, def2-TZVP on heavier atoms (less the main groups' f functions), and diffuse functions on N, chalcogens and halogens. They were ranked by their free energy in ωB97M-V, the main method, less 8 kJ/mol for each bound water, which is our estimate of its gain from outer waters. The lowest was given outer waters, as were any close second and any likely form with one or two more bound waters, which may last only among outer ones. The lowest of those was then taken, by that method and the potential's vibrations, or by DFT's own where those were in doubt. It's used in every method. The model with no outer waters uses the form from which that cluster was begun, which needn't be its own lowest. Except under its clusters, a species is described below as it is with no outer waters.", "outer_waters": "The learned potential searched about 250 arrangements of the outer waters on that form, and B3LYP-D4 relaxed the whole of the likeliest cluster in which the solute keeps its protons and ligands. Its vibrations are from one-sided differences of DFT's forces, less the potential's estimate of their anharmonic error. A solute X has the chemical potential of X(H₂O)₁₂, less that of (H₂O)₁₂ at a twelfth of the liquid's concentration. One minimum so stands for the liquid's many arrangements. Bound waters may come off as it relaxes, which leaves more than 12 outer ones, and those further ones are subtracted at water's own chemical potential. The solute's conformation isn't searched again among the waters, so it may keep an inner hydrogen bond that they would really open. A free ligand, or an ion with only water's ligands, usually has the mean of two or three independent searches. Any CCSD(T) value with outer waters is ωB97M-V's, plus what CCSD(T) changes in the reaction without them, in which each proton is for this counted as H₃O⁺ less H₂O. There is none if a species has another form among the waters.", "free_energies": "All methods share the terms for nuclear motion: a rigid rotor with B3LYP-D4's unscaled harmonic vibrations, from differences of its forces, with Grimme's free-rotor entropy for modes under about 100 cm⁻¹. Small imaginary wavenumbers, which waters' nearly free turns often give, count as real. The terms include the spin's multiplicity and the symmetry number, which for a complex and its clusters is that of its donors on the nearest ideal polyhedron, halved if it's chiral and its ligand isn't. A linear complex has the whole molecule's, if that is larger. Other forms, conformers and orbital degeneracy aren't counted. Solutes are at 1 mol/L, and water is the pure liquid.", "energies": "Final energies are single points by PySCF, in the def2-TZVPD basis with density fitting, in SMD's continuum of water at 25 °C, with SMD18's radii for Br and I and at least 2 Å for each metal. Elements past Kr have def2's scalar-relativistic core potentials, and there is no other relativity, no spin–orbit coupling and no counterpoise correction. The second continuum is C-PCM, with 1.2 times the van der Waals radii (1.32 Å for H, and at least 2.4 Å for metals) and no surface tensions. The values in a vacuum are on the same structures. There most ions with two or more negative charges don't bind their last electrons, which only the basis holds in. CCSD(T) is a composite estimate of its basis limit in a vacuum, with ωB97M-V's solvation energy added: Hartree–Fock in quadruple zeta, MP2's correlation extrapolated from triple and quadruple zeta (both by PySCF), and Psi4's DLPNO-CCSD(T) less its local MP2 in triple zeta, with its normal cut-offs, but for a tight one on pairs and looser ones on triples. The bases are jun-cc-pV(n+d)Z for H, B to F and Al to Cl, cc-pwCVnZ for the d block, and aug-cc-pwCVnZ less its highest diffuse shell for the heavier p block, with core potentials from Cu on. The d block's outer cores and the heavier p block's d shells are correlated, and other cores are frozen. On 14 small reactions of ours, the local approximation was 0.014 eV (0.6% of their mean size) from canonical CCSD(T) on average, and at most 0.04 eV (3%), and bound every complex a little too weakly.", "water": "With outer waters, a water molecule's chemical potential is the step from (H₂O)₁₂ to (H₂O)₁₃, by the means of about 16 searches of each. Without them, it's that of one molecule in the continuum, at 55.34 mol/L.", "properties": "Charges, spins and Wiberg's bond orders are of ωB97M-V's orbitals in SMD, in intrinsic atomic orbitals that are built on the free atoms' Hartree–Fock orbitals. The frontier levels are that calculation's too, where the lowest empty one is often a diffuse state, and the dipole is about the centre of mass.", "tests": "Of 464 species that were searched again with twice the starts, 13 came out over 14 kJ/mol lower with outer waters, which is 2.5 powers of ten in a constant, and 13 as much higher. The largest fall was 25 kJ/mol. Of 925 searches of outer waters on ions that had several, 1 ended over 25 kJ/mol above their middle one, or the lower of two. Such a stray is left out, but wouldn't be noticed in a complex with a ligand, which nearly always has only one. In 189 reactions with no outer waters, ωB97M-V/def2-QZVPPD was 2.9 kJ/mol from the main method on average (4.2% of their free energies' mean size). In 189 reactions with no outer waters, ωB97M-V by Psi4 was 0.9 kJ/mol from the main method on average (1.3% of their free energies' mean size).", "runs": "The runs below include those on rival forms, whose warnings needn't apply to the forms that are used."}, "doubts": ["Some of these results are doubtful; see the notes after them."], "results": [{"model": "with 12 outer waters", "equation": "[Pd(H₂O)₄]²⁺ + C₃H₄N₂ ⇌ [Pd(C₃H₄N₂)(H₂O)₃]²⁺ + H₂O", "known_error": "Against 553 binding constants that were measured, or follow from measured constants, ωB97M-V's values with 12 outer waters were 2.5 powers of ten off on average (50% of their mean size), with a mean error of +1.8. The other methods' average misses were: PBE0-D3(BJ) 3.3, r²SCAN-D4 2.9, CCSD(T) 2.5 (on 131). Between like-charged cases that differ only in the ion or the ligand, the 2741 changes were off by 67% of their measured mean size, and 92% of the 1754 of a power of ten or more had the right sign. Within one oxidation state, the 2708 changes were off by 67% of their measured mean size, and 92% of the 1736 of a power of ten or more had the right sign. The check of ωB97M-V, whose marks were 2 powers of ten, 50% and 85%, was missed. For the 270 with a ligand that we class, like this one, as binding by one donor, the mean error was +0.3, with a standard deviation of 1.9. For the 78 with this case's charges, the mean error was +2.4, with a standard deviation of 1.8. For the 11 with this ion, the mean error was +0.3, with a standard deviation of 1.9. Too few have this ligand to give an error for those.", "scatter": "Independent searches of one solute's outer waters scatter by about 6 kJ/mol, which here is a standard deviation of about 1.3 in the value.", "log₁₀ K of binding": {"ωB97M-V": 8.9, "PBE0-D3(BJ)": 9.4, "r²SCAN-D4": 9.6, "CCSD(T)": 10.0}, "agreement": "The 4 methods agree in sign, and span 1.1, or 12% of ωB97M-V's value. They share the structures and the model of the water, whose errors aren't in that spread."}, {"model": "with no outer waters", "equation": "[Pd(H₂O)₄]²⁺ + C₃H₄N₂ ⇌ [Pd(C₃H₄N₂)(H₂O)₃]²⁺ + H₂O", "known_error": "Against 553 binding constants that were measured, or follow from measured constants, ωB97M-V's values with no outer waters were 9.3 powers of ten off on average (185% of their mean size), with a mean error of +9.3. The other methods' average misses were: PBE0-D3(BJ) 10.0, r²SCAN-D4 10.1, LC-ωPBE-D3(BJ) 10.4, CCSD(T) 9.1 (on 188). Between like-charged cases that differ only in the ion or the ligand, the 2741 changes were off by 121% of their measured mean size, and 93% of the 1754 of a power of ten or more had the right sign. Within one oxidation state, the 2708 changes were off by 120% of their measured mean size, and 93% of the 1736 of a power of ten or more had the right sign. The check of ωB97M-V, whose marks were 2 powers of ten, 50% and 85%, was missed. For the 270 with a ligand that we class, like this one, as binding by one donor, the mean error was +6.9, with a standard deviation of 5.1. For the 78 with this case's charges, the mean error was +4.3, with a standard deviation of 3.5. For the 11 with this ion, the mean error was +6.0, with a standard deviation of 3.2. Too few have this ligand to give an error for those.", "log₁₀ K of binding": {"ωB97M-V": 10.2, "PBE0-D3(BJ)": 11.5, "r²SCAN-D4": 11.1, "LC-ωPBE-D3(BJ)": 11.7, "CCSD(T)": 11.3}, "agreement": "The 5 methods agree in sign, and span 1.5, or 15% of ωB97M-V's value. They share the structures and the model of the water, whose errors aren't in that spread.", "in_another_continuum": {"ωB97M-V in C-PCM": 12.1}}], "free_energy's_parts_kJ_per_mol": {"ωB97M-V energy in a vacuum": -170.1, "ωB97M-V SMD solvation": 99.6, "B3LYP-D4 nuclear motion, with spin and symmetry": 12.3, "total with no outer waters": -58.3, "ωB97M-V change to the model with outer waters": 7.4, "total with 12 outer waters": -50.9}, "species": [{"species": "[Pd(H₂O)₄]²⁺", "spin": "singlet", "spins_tried": ["singlet"], "coordination_number": 4, "shape": "square planar", "bonds_to_the_centre": [{"donor": "H₂O", "B3LYP-D4_lengths_Å": [2.037, 2.037, 2.039, 2.039], "ωB97M-V_bond_orders": [0.34, 0.34, 0.33, 0.33]}], "ωB97M-V_charges_e": {"Pd": 1.11, "H₂O, on average": 0.22}, "most_positive_proton": {"on": "O", "ωB97M-V_charge_e": 0.457, "B3LYP-D4_bond_length_Å": 0.976}, "ωB97M-V_levels_eV": {"highest filled": -11.048, "lowest empty": -1.159}, "ωB97M-V_dipole_D": 3.67, "ωB97M-V_SMD_solvation_energy_kJ_per_mol": -980.7, "CCSD_T1_diagnostic": 0.0158, "B3LYP-D4_zero_point_energy_kJ_per_mol": 270.7, "B3LYP-D4_symmetric_stretch_of_the_bonds_to_the_centre_cm⁻¹": 446, "symmetry_number": 8, "searched": {"relaxations by the learned potential": 264, "constitutions ranked by DFT": 4, "forms that DFT began to relax": 5}, "its_clusters_with_outer_waters": [{"hydrogen_bonds_given_to_the_outer_waters": 8, "hydrogen_bonds_taken_from_them": 2, "ωB97M-V_charge_on_them_e": 0.71, "B3LYP-D4_bonds_to_the_centre_Å": {"H₂O": [2.032, 2.036, 2.036, 2.044]}, "ωB97M-V_chemical_potential_less_that_with_no_outer_waters_kJ_per_mol": -66.3}, {"hydrogen_bonds_given_to_the_outer_waters": 8, "hydrogen_bonds_taken_from_them": 2, "ωB97M-V_charge_on_them_e": 0.65, "B3LYP-D4_bonds_to_the_centre_Å": {"H₂O": [2.03, 2.038, 2.04, 2.048]}, "ωB97M-V_chemical_potential_less_that_with_no_outer_waters_kJ_per_mol": -47.0}, {"hydrogen_bonds_given_to_the_outer_waters": 8, "hydrogen_bonds_taken_from_them": 2, "ωB97M-V_charge_on_them_e": 0.74, "B3LYP-D4_bonds_to_the_centre_Å": {"H₂O": [2.034, 2.034, 2.035, 2.043]}, "ωB97M-V_chemical_potential_less_that_with_no_outer_waters_kJ_per_mol": -60.4}]}, {"species": "C₃H₄N₂", "spin": "singlet", "the_ligands'_movable_protons_are_on": {"ring N": 1}, "most_positive_proton": {"on": "N", "ωB97M-V_charge_e": 0.366, "B3LYP-D4_bond_length_Å": 1.018}, "ωB97M-V_most_negative_donor's_charge_e": -0.34, "ωB97M-V_levels_eV": {"highest filled": -9.419, "lowest empty": 1.356}, "ωB97M-V_dipole_D": 3.29, "ωB97M-V_SMD_solvation_energy_kJ_per_mol": -28.4, "CCSD_T1_diagnostic": 0.012, "B3LYP-D4_zero_point_energy_kJ_per_mol": 186.8, "symmetry_number": 1, "searched": {"relaxations by the learned potential": 132, "constitutions ranked by DFT": 1, "forms that DFT began to relax": 1}, "its_clusters_with_outer_waters": [{"hydrogen_bonds_given_to_the_outer_waters": 1, "hydrogen_bonds_taken_from_them": 2, "ωB97M-V_charge_on_them_e": -0.06, "ωB97M-V_chemical_potential_less_that_with_no_outer_waters_kJ_per_mol": 16.0}, {"hydrogen_bonds_given_to_the_outer_waters": 1, "hydrogen_bonds_taken_from_them": 2, "ωB97M-V_charge_on_them_e": -0.07, "ωB97M-V_chemical_potential_less_that_with_no_outer_waters_kJ_per_mol": 16.1}, {"hydrogen_bonds_given_to_the_outer_waters": 1, "hydrogen_bonds_taken_from_them": 2, "ωB97M-V_charge_on_them_e": -0.06, "ωB97M-V_chemical_potential_less_that_with_no_outer_waters_kJ_per_mol": 13.5}]}, {"species": "[Pd(C₃H₄N₂)(H₂O)₃]²⁺", "spin": "singlet", "spins_tried": ["singlet"], "coordination_number": 4, "shape": "square planar", "opposite_each_other": ["H₂O and H₂O", "H₂O and ring N of C₃H₄N₂"], "bonds_to_the_centre": [{"donor": "ring N of C₃H₄N₂", "B3LYP-D4_lengths_Å": [1.984], "ωB97M-V_bond_orders": [0.48]}, {"donor": "H₂O", "B3LYP-D4_lengths_Å": [2.05, 2.05, 2.07], "ωB97M-V_bond_orders": [0.32, 0.32, 0.27]}], "ωB97M-V_charges_e": {"Pd": 1.04, "C₃H₄N₂": 0.33, "H₂O, on average": 0.21}, "the_ligands'_movable_protons_are_on": {"ring N": 1}, "most_positive_proton": {"on": "O", "ωB97M-V_charge_e": 0.457, "B3LYP-D4_bond_length_Å": 0.976}, "ωB97M-V_levels_eV": {"highest filled": -10.023, "lowest empty": -0.855}, "ωB97M-V_dipole_D": 8.73, "ωB97M-V_SMD_solvation_energy_kJ_per_mol": -878.7, "CCSD_T1_diagnostic": 0.0164, "B3LYP-D4_zero_point_energy_kJ_per_mol": 396.3, "symmetry_number": 2, "searched": {"relaxations by the learned potential": 352, "constitutions ranked by DFT": 8, "forms that DFT began to relax": 4}, "B3LYP-D4_harmonic_wavenumbers_cm⁻¹": "7i 78 101 111 127 160 183 202 212 251 275 288 412 428 468 556 617 622 638 653 662 775 779 802 820 897 918 941 966 1061 1080 1136 1215 1294 1406 1449 1523 1562 1591 1594 1606 3269 3278 3287 3572 3687 3696 3703 3758 3765 3773", "B3LYP-D4_atoms_Å": "Pd 0.000 0.000 0.000; C 0.385 3.049 -2.734; C -0.598 2.347 -3.424; C -0.881 1.227 -2.629; N -0.111 1.258 -1.530; N 0.649 2.365 -1.606; H 0.910 3.975 -2.958; H -1.054 2.610 -4.375; H -1.588 0.416 -2.787; O -0.909 -1.455 -1.122; O 0.074 -1.340 1.576; O 0.896 1.485 1.093; H 1.302 2.593 -0.856; H -0.370 -1.744 -1.882; H -1.080 -2.259 -0.596; H -0.091 -0.925 2.443; H 0.940 -1.780 1.656; H 1.590 1.147 1.690; H 0.263 1.964 1.660", "its_clusters_with_outer_waters": [{"hydrogen_bonds_given_to_the_outer_waters": 6, "hydrogen_bonds_taken_from_them": 1, "ωB97M-V_charge_on_them_e": 0.55, "B3LYP-D4_bonds_to_the_centre_Å": {"ring N of C₃H₄N₂": [1.998], "H₂O": [2.039, 2.05, 2.052]}, "ωB97M-V_chemical_potential_less_that_with_no_outer_waters_kJ_per_mol": -44.4}], "the_first_cluster's_B3LYP-D4_atoms_Å": "Pd 0.000 0.000 0.000; C 1.552 2.779 -2.616; C 0.999 1.960 -3.595; C 0.376 0.915 -2.894; N 0.546 1.098 -1.577; N 1.258 2.227 -1.424; H 2.123 3.702 -2.677; H 1.038 2.099 -4.672; H -0.175 0.055 -3.265; O -0.811 -1.382 -1.282; O -0.551 -1.141 1.611; O 0.964 1.353 1.183; H 1.495 2.537 -0.480; H -0.011 -1.869 -1.637; H -1.334 -2.069 -0.774; H -1.057 -0.682 2.361; H 0.220 -1.641 2.005; H 1.743 0.867 1.556; H 0.417 1.662 1.986; O 3.295 -0.808 -0.761; H 3.093 -0.586 0.172; H 3.297 0.044 -1.223; O -1.933 -3.143 0.361; H -2.907 -3.152 0.505; H -1.582 -2.526 1.040; O -0.285 2.084 3.325; H -1.031 1.449 3.408; H 0.404 1.710 3.920; O -4.631 -2.919 0.972; H -5.149 -2.494 0.270; H -5.113 -3.738 1.175; O -4.362 -1.312 3.267; H -5.119 -0.708 3.287; H -4.481 -1.846 2.449; O 1.718 0.611 4.571; H 2.408 0.925 5.175; H 2.187 0.303 3.765; O 0.776 -4.222 0.244; H 1.078 -3.718 -0.545; H -0.191 -4.084 0.257; O 1.515 -2.656 2.310; H 1.325 -3.306 1.577; H 1.493 -3.157 3.139; O 1.503 -2.544 -1.857; H 1.810 -2.818 -2.735; H 2.179 -1.906 -1.505; O -1.924 -0.127 3.554; H -2.825 -0.532 3.484; H -1.471 -0.528 4.337; O -0.287 -1.040 5.536; H -0.037 -1.971 5.434; H 0.497 -0.527 5.230; O 2.872 -0.331 2.103; H 2.513 -1.249 2.202; H 3.816 -0.367 2.320"}], "notes_on_the_results": {"doubts": ["[Pd(H₂O)₄]²⁺: In a cluster with outer waters: It has an imaginary wavenumber of 133i cm⁻¹, which was counted as real, so it may not be a minimum."]}, "run_times": ["a search by a learned potential (OrbMol-v2, with a cheap continuum), with single points by B3LYP-D4 in C-PCM water in PySCF, 3 runs (3 to 13 atoms): 18 to 88 s each on 8 vCPUs (AMD EPYC).", "relaxation of the likeliest forms by B3LYP-D4 in C-PCM water, in PySCF, 3 runs (3 to 13 atoms): 17 to 424 s each on 4 vCPUs (AMD EPYC).", "a search by a learned potential (OrbMol-v2, with a cheap continuum), with single points and forces by B3LYP-D4 in C-PCM water in PySCF, 3 runs (13 to 19 atoms): 104 to 383 s each on 8 vCPUs (AMD EPYC).", "vibrations by B3LYP-D4 in C-PCM water, in PySCF, 3 runs (3 to 13 atoms): 5 to 297 s each on 4 vCPUs (AMD EPYC, Intel Xeon).", "def2-TZVPD single points in PySCF, in four functionals in SMD water, and in ωB97M-V also in C-PCM and a vacuum, 7 runs (3 to 19 atoms): 11 to 674 s each on 4 vCPUs (AMD EPYC, Intel Xeon).", "a search of outer waters by a learned potential (OrbMol-v2, with a cheap continuum), 7 runs (45 to 55 atoms): 503 to 1,229 s each on 32 vCPUs (AMD EPYC, Intel Xeon).", "relaxation with outer waters by B3LYP-D4 in C-PCM water, in PySCF, 7 runs (45 to 55 atoms): 387 to 2,040 s each on 16 vCPUs (AMD EPYC, Intel Xeon).", "vibrations with outer waters by B3LYP-D4 in C-PCM water, in PySCF, 11 runs (45 to 55 atoms): 1,059 to 2,732 s each on 32 vCPUs (AMD EPYC, Intel Xeon).", "def2-TZVPD single points in PySCF, in three functionals in SMD water, 7 runs (45 to 55 atoms): 629 to 2,345 s each on 16 vCPUs (AMD EPYC, Intel Xeon).", "relaxation of the likeliest forms by B3LYP-D4 in C-PCM water, in PySCF (19 atoms): 229 s on 8 vCPUs (AMD EPYC).", "vibrations by B3LYP-D4 in C-PCM water, in PySCF (19 atoms): 268 s on 16 vCPUs (AMD EPYC)."]}